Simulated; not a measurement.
{"formula": "LiFeN", "space_group": "Pnma", "property": "altermagnetism and spin splitting", "method": {"name": "r²SCAN", "program": "dft", "known_error": "Its classing of a given order agreed with a second analysis for all 137 antiferromagnets in our tests, so it is as sure as the calculated order and structure."}, "notes": ["These values belong to the calculated collinear order, which may well not be the real one, and another order would have others.", "In the calculated order, spins are opposed in half of the Fe–Fe pairs at 2.84 Å and in all at 2.92 Å. The real crystal's pattern can be another.", "The remaining notes are on the crystal's structure and ground state.", "r²SCAN can choose the wrong magnetic order, or give one to a crystal that really has none."], "caution": "The crystal's structure or ground state is in some doubt; see the notes after the results.", "structure": {"cell": {"a": 9.939, "b": 2.919, "c": 4.649}, "sites": [["Li", "4c", 0.0481, 0.25, 0.1914], ["Fe", "4c", 0.2128, 0.25, 0.7494], ["N", "4c", 0.3539, 0.25, 0.4596]], "relaxed_in": "r²SCAN", "starting_structure": "a calculated one from the Materials Project"}, "values": {"is_altermagnet": false, "largest_spin_moment_within_a_sphere_μB": 2.73, "best_other_order_less_best_altermagnet_meV_per_magnetic_atom": -223}, "ground_state": {"method": "r²SCAN", "program": "dft", "energy_above_hull_meV_per_atom": 17, "magnetic_order": "antiferromagnetic"}, "notes_on_the_results": {"notes": ["It isn't an altermagnet, since a translation takes one spin's atoms to the other's, which makes the two spins' bands the same at every k-point. Of the orders that were searched, the best altermagnet lies 223 meV per Fe higher. That compares the best order of each sort on the structure and k-points of the search's rougher runs, and so leaves out what each gains by relaxing.", "The remaining notes are on the crystal's structure and ground state.", "The crystal's relaxation moved far from the starting structure.", "The crystal lies 17 meV per atom above another structure of this formula, one from Alexandria in space group Pmn2_1.", "In its magnetic order, a distortion strains the crystal by up to 0.8% and shifts atoms by up to 0.03 Å, which is averaged out in the structure that is given.", "Without a U, the gap in r²SCAN of a compound with moments on an open d shell can be several times too narrow."]}}